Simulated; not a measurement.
{"formula": "CoIrCuSi", "space_group": "F-43m", "property": "Mössbauer parameters", "of": {"nucleus": "193Ir"}, "method": {"name": "r²SCAN", "program": "dft", "known_error": "These runs use the DFT code's usual PAW data, as the ground state did."}, "notes": ["The hyperfine field rests on the calculated magnetic order, leaves out its orbital and dipolar parts, which can be as large, and isn't given as a value. It has hardly been tested at this nucleus, and may be several times off.", "Spin–orbit coupling is left out, which can move the gradients at and beside Ir. In our tests it moved some heavy elements' by next to nothing, and Bi's in Bi₂Se₃ by over half.", "The gradients are those of the magnetic state, whose order, uneven filling of the orbitals or slight distortion can give a site a gradient or an asymmetry that the structure's symmetry forbids.", "The remaining notes are on the crystal's structure and ground state.", "r²SCAN puts the magnetic metals Cr, Fe and Co too low in energy beside many of their compounds, so one that has been made can seem unstable, most of all where that element is among its competing phases.", "r²SCAN can give a metal moments that are too large, or that the real one lacks, and can choose the wrong order."], "structure": {"cell": {"a": 5.76}, "sites": [["Co", "4a", 0, 0, 0], ["Ir", "4b", 0.5, 0.5, 0.5], ["Cu", "4c", 0.25, 0.25, 0.25], ["Si", "4d", 0.75, 0.75, 0.75]], "relaxed_in": "r²SCAN", "starting_structure": "a calculated one from the Open Quantum Materials Database"}, "values": {"sites": {"Ir": {"isomer_shift_mm_per_s": 0.03, "quadrupole_splitting_mm_per_s": 0.13, "Vzz_1e21_V_per_m2": 0.85, "asymmetry": 0, "Vzz_axis": "along ⟨111⟩ (along its bonds to Cu and Si)", "contact_hyperfine_field_T": null}}}, "ground_state": {"method": "r²SCAN", "program": "dft", "energy_above_hull_meV_per_atom": 89, "magnetic_order": "antiferromagnetic"}, "notes_on_the_results": {"notes": ["The parameters are for atoms at rest. Velocities are for the γ ray of 73 keV. The splitting has the sign of eQVzz, for the ground level's tabulated quadrupole moment Q of +751 mb (Stone, IAEA, INDC(NDS)-0833, 2021).", "At Ir the calculation gives a contact hyperfine field of size 0.5 T.", "By Löwdin's projections in the DFT code, Ir's d orbitals hold 8.24 electrons, and dxy + dx²−y² − (dxz + dyz)/2 − dz² is +0.01, with z along the axis of Vzz. These counts move charge from anions to cations, so they compare only between sites with like neighbours, and to about 0.03 electron. A positive imbalance makes Vzz more positive, but uneven p orbitals, which aren't counted, often outweigh it.", "The isomer shift is against Ir metal, from the density at the nucleus by a straight line that is fitted to the measured shifts of 7 sites. So few sites make the known error itself unsure, and five of them are complex ions, which we calculated in salts of our own choice.", "The structure's symmetry would allow no gradient at Ir, but the magnetic order, or a distortion too slight to be shown, breaks that symmetry."]}, "run_times": {"this_property": ["r²SCAN single point with electric field gradients (8 atoms, 4,000 k-points, spin-polarised): 83 s on 16 vCPUs (Intel Xeon).", "r²SCAN single point with electric field gradients on a coarser k-mesh as a check (8 atoms, 2,048 k-points, spin-polarised): 96 s on 4 vCPUs (Intel Xeon).", "r²SCAN single point (8 atoms, 864 k-points, spin-polarised): 69 s on 4 vCPUs (Intel Xeon).", "Together these used 33 vCPU-minutes."]}}